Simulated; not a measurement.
{"formula": "BaSrGeSe4", "space_group": "P2_1/m", "property": "spin–orbit splittings at the band edges", "method": {"name": "r²SCAN with spin–orbit coupling", "program": "dft", "known_error": "In our tests on 11 semiconductors with no atom heavier than tellurium, r²SCAN's split-off energies were typically 5% under the measured ones (in Carrier and Wei, arXiv:cond-mat/0403409), while its gaps are usually too narrow, and its spin splittings have had only one test against measurement (Sakano et al., arXiv:1205.3005)."}, "notes": ["The bands, and so the gap, were made self-consistent with spin–orbit coupling, with no atom moved.", "The crystal has an inversion, which with time reversal keeps every level twofold, so no band's spins are split.", "Coordinates of k are in the reciprocal axes of the conventional cell.", "The remaining notes are on the crystal's structure and ground state.", "The gap in r²SCAN+rVV10 is typically 20 to 30% too narrow, by our tests."], "values": {"r²SCAN_gap_without_the_coupling_eV": 1.97, "r²SCAN_gap_with_the_coupling_eV": 1.92, "valence_top_at": "Γ", "conduction_bottom_at": "zone-boundary point k = (0.5, 0, 0)", "valence_spin_splitting_meV": 0, "valence_spin_splitting_coefficient_α_eV_Å": 0, "conduction_spin_splitting_meV": 0, "conduction_spin_splitting_coefficient_α_eV_Å": 0}, "structure": {"cell": {"a": 7.034, "b": 7.031, "c": 8.797, "beta": 108.08}, "sites": [["Ba", "2e", 0.235, 0.25, 0.4325], ["Sr", "2e", 0.2676, 0.25, 0.9435], ["Ge", "2e", 0.7165, 0.25, 0.8067], ["Se", "2e", 0.903, 0.25, 0.0779], ["Se", "2e", 0.9062, 0.25, 0.6276], ["Se", "4f", 0.496, 0.5088, 0.7519]], "relaxed_in": "r²SCAN+rVV10", "starting_structure": "a calculated one from the Alexandria database"}, "ground_state": {"method": "r²SCAN+rVV10", "program": "dft", "energy_above_hull_meV_per_atom": 0, "magnetic_order": "none"}, "notes_on_the_results": {"notes": ["Without the coupling, neither edge is a threefold level that lies clear of the other bands, so no split-off energy is given."]}, "run_times": {"this_property": ["r²SCAN single point, 2 runs (14 atoms): 15 s (24 k-points) and 35 s (96 k-points) on 4 vCPUs (AMD EPYC).", "r²SCAN single point with band energies (14 atoms, 24 k-points, bands at 75 k-points): 16 s on 16 vCPUs (AMD EPYC).", "r²SCAN single point with band energies (14 atoms, 24 k-points, bands at 21 k-points): 22 s on 4 vCPUs (AMD EPYC).", "r²SCAN+SOC single point with band energies (14 atoms, 24 k-points, with a search for the band edges over many further k-points): 26 s on 16 vCPUs (AMD EPYC).", "Together these used 16 vCPU-minutes."]}}